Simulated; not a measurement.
{"formula": "CaSiN2", "space_group": "Pbca", "property": "relaxed structure and ground state", "method": {"name": "r²SCAN+D3", "program": "dft", "in_general": "The crystal is relaxed with density functional theory in a plane-wave PAW code, using r²SCAN+D3, with spin. That is r²SCAN, a meta-GGA functional, with the D3(BJ) correction for dispersion forces. DFT starts from a learned potential's guess (PET-MAD or PET-OMat) where that lies near the starting structure, and from the starting structure too where the guess goes far. A few collinear magnetic orders are tried wherever a moment survives, and the relaxation keeps the starting symmetry unless such an order lowers it. All this is at 0 K, for perfectly ordered crystals, without zero-point energy, spin–orbit coupling or a Hubbard U. D3 adds an attraction between pairs of atoms, whose strength goes by their elements and their numbers of neighbours. It is used with Becke–Johnson damping and without its three-body term. D4 has one, but its pair terms differ too, since they depend on charges and have other fitted numbers. In the binding between layers, chains or molecules, that difference outweighed the triples in about half of 38 crystals that we compared. For some elements the pairs' strength can change abruptly with the number of neighbours, which put steps of up to 75 meV per atom in the energies of their measured crystals as we scaled the cells. Such steps turned up with Cr, Mn, Fe, Co, Ni, Ge, Mo, Tc, Ru, Pd, In, Sn, W, Re, Tl and Pb, though seldom with some of them."}, "values": {"volume_Å3_per_atom": 11.9, "density_g_per_cm3": 3.35, "formation_energy_eV_per_atom": -1.512, "band_gap_eV": 4.04, "least_direct_gap_eV": 4.04, "magnetic_order": "none"}, "structure": {"cell": {"a": 5.089, "b": 10.138, "c": 14.763}, "sites": [["Ca", "8c", 0.1526, 0.2256, 0.1872], ["Ca", "8c", 0.2419, 0.5104, 0.5651], ["Si", "8c", 0.1833, 0.23, 0.4372], ["Si", "8c", 0.2287, 0.5162, 0.8119], ["N", "8c", 0.0948, 0.5234, 0.2152], ["N", "8c", 0.1494, 0.7217, 0.0351], ["N", "8c", 0.193, 0.5731, 0.4091], ["N", "8c", 0.2198, 0.1803, 0.8377]], "relaxed_in": "r²SCAN+D3", "starting_structure": "a measured one from the Crystallography Open Database", "before_relaxation": {"space_group": "Pbca", "cell": {"a": 5.123, "b": 10.207, "c": 14.823}, "sites": [["Ca", "8c", 0.1538, 0.2259, 0.1876], ["Ca", "8c", 0.2414, 0.5097, 0.565], ["Si", "8c", 0.1828, 0.23, 0.4372], ["Si", "8c", 0.2265, 0.5166, 0.8121], ["N", "8c", 0.0949, 0.5226, 0.2155], ["N", "8c", 0.1495, 0.7239, 0.0354], ["N", "8c", 0.1972, 0.5732, 0.409], ["N", "8c", 0.2238, 0.1798, 0.8382]]}}, "measured": ["Measured at 150 K: a = 5.123 Å, b = 10.207 Å and c = 14.823 Å (Gál et al., Inorganic Chemistry, 2004; COD 4311197). The relaxed volume is 1.7% smaller. In the measured cell, the relaxed fractional coordinates put every atom within 0.03 Å of its measured place."], "notes_on_the_results": {"notes": ["Relaxed CaSiN₂: space group Pbca, 64 atoms in the primitive cell, 11.90 Å³ per atom, 3.35 g/cm³", "Neighbours: Ca1 has 8 N at 2.43 to 3.06 Å, 2 Si at 3.01 and 3.09 Å and 1 Ca at 3.03 Å [2 more N at 3.66 to 3.71 Å]. Ca2 has 6 N (4 at 2.39 to 2.46 and 2 at 2.79 to 3.02 Å), 1 Si at 2.94 Å and 1 Ca at 3.03 Å [2 more N at 3.25 to 3.33 Å]. Si1 and Si2 have 4 N at 1.73 to 1.76 Å [SiN₄ tetrahedron, angles 104 to 120°]. N1 and N3 have 2 Si at 1.73 to 1.76 Å (126 to 129° apart) and 4 Ca (2 at 2.39 to 2.45 and 2 at 2.74 to 3.06 Å). N2 and N4 have 2 Si at 1.73 to 1.75 Å (131 to 135° apart) and 3 Ca (2 at 2.43 to 2.46 and 1 at 2.79 to 3.06 Å). The shortest Si–Si distance is 3.12 Å.", "Formation energy: −1.512 eV per atom, from fcc Ca (space group Fm-3m), Si (space group Fd-3m) and N₂ molecules.", "Magnetism: no moments survive from a start with parallel spins.", "Band gap (r²SCAN+D3): 4.04 eV, direct, at Γ."]}, "run_times": {"this_calculation": ["The learned potential PET-MAD, first guess at the structure, which DFT may not use (64 atoms): 13 s on 4 vCPUs (Intel Xeon).", "r²SCAN+D3 single point, 2 runs (64 atoms): 31 s (60 k-points) and 52 s (16 k-points, spin-polarised) on 16 vCPUs (AMD EPYC).", "r²SCAN+D3 relaxation (64 atoms, 16 k-points, 6 steps): 33 s on 16 vCPUs (Intel Xeon).", "r²SCAN+D3 single point with band energies, 2 runs (64 atoms, 16 k-points): 19 s (bands at 4 k-points) and 94 s (bands at 36 k-points) on 16 vCPUs (AMD EPYC).", "s-dftd3, D3 dispersion energies at several volumes (64 atoms): 1 s on 4 vCPUs (Intel Xeon).", "Together these used 62 vCPU-minutes."]}}